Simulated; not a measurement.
{"formula": "YSc3O6", "space_group": "Ia-3", "property": "point defect", "of": {"defect": "interstitial H"}, "method": {"name": "r²SCAN supercell at one k-point, searched from several starting structures in PBEsol, corrected for its size, and set against HSE06's band edges, with the energies of the states that are stable or nearly so from a larger supercell of 160 atoms", "program": "VASP 6.6.1, with our DFT code for the band edges and the permittivity, and pydefect 0.10.1 for the correction", "known_error": "Hydrogen's levels were 0.07 eV from measured ones on average in eight semiconductors, though in wide gaps it came out deep where a shallow state is also seen; formation energies were 0.5 eV off for Schottky and Frenkel pairs, nearly all in halides, and a like calculation of neutral oxygen vacancies was 0.8 eV off; those tests had no larger supercell."}, "notes": ["Only its likeliest places were calculated, so a lower one may have been missed. Only the nearest neighbours are listed, so longer bonds may be left out. HSE06 often makes so wide a gap too narrow, by a few tenths of an eV or, in the widest, by over 2 eV, so levels may lie further from one edge or both than is given, and one just inside the true gap may be missed. The edges' error also passes into the formation energies of charged states, and of those with a shallow or localised carrier.", "The remaining notes are on the crystal's structure and ground state.", "The gap in r²SCAN is typically 20 to 30% too narrow, by our tests."], "values": {"host_band_gap_eV": 5.41, "stable_charges": [1, -1], "transition_levels": [{"charges": "+1/-1", "above_valence_band_eV": 3.44, "below_conduction_band_eV": 1.97}], "formation_energy_with_fermi_level_at_valence_band_top_eV": {"+1": -1.76, "-1": 5.12}, "formation_energy_with_fermi_level_in_mid_gap_eV": 0.94, "growth_for_these_energies": {"favours_the_defect": "most", "chemical_potentials_from_elements_at_0_K_eV": {"H": -0.71}, "in_equilibrium_with": ["H₂ gas at 1000 K and 1 bar"]}}, "structure": {"cell": {"a": 10.032}, "sites": [["Y", "8a", 0, 0, 0], ["Sc", "24d", 0.2804, 0, 0.25], ["O", "48e", 0.1022, 0.1484, 0.6318]], "relaxed_in": "r²SCAN", "starting_structure": "an ordered model of a disordered alloy, made by putting other elements into a structure from the Materials Project or the Crystallography Open Database and relaxing it with the learned potential PET-OMat"}, "ground_state": {"method": "r²SCAN", "program": "our DFT code", "energy_above_hull_meV_per_atom": 33, "magnetic_order": "none"}, "notes_on_the_results": {"notes": ["Charges from +1 to −1 were calculated, in a supercell of 80 atoms whose images lie 10.0 Å apart. There, at one mean-value k-point, away from Γ, VASP relaxed 13 defect structures with PBEsol, and then, with r²SCAN, the best at each charge that the defect held. A relaxation stops, often at its first step in the second functional, once it is predicted to gain under 4 meV more in the first or 8 meV in the second, and that gain is counted. One that runs out of steps may have up to 50 meV left. The size correction (after Kumagai and Oba) uses a static permittivity of 17.1.", "Aligned by the mean electrostatic potential, HSE06's valence-band top lies 0.69 eV below r²SCAN's, and its conduction-band bottom 0.54 eV above r²SCAN's, whose gap is 4.19 eV with the supercell's settings. Unless it is said below, a deep level stays put while those edges move, so its depth changes by that edge's shift.", "With r²SCAN, VASP also relaxed the states that are stable or nearly so in a larger supercell, of 160 atoms whose images lie 14.2 Å apart, and corrected them likewise. That changed their energies by 0.00 eV at +1, 0.00 eV at 0 and −0.05 eV at −1. The results include those changes, while the structures and any other state's energy are the first cell's. Counting from the valence-band top, the first cell alone gave (+1/−1) at 3.47 eV.", "The level (+1/−1) takes more than one electron at once (negative U), and there the charge 0 lies 1.43 eV higher.", "At a charge of +1, it has 1 O at 1.03 Å. At a charge of −1, it has 3 Sc at 2.14 Å, 1 Y at 2.20 Å and 6 O at 2.34 to 2.47 Å.", "With the Fermi level at the valence-band top, the formation energy is 3.10 eV at a charge of 0. By these runs that charge is never stable.", "H₂ is taken as no richer than at 1000 K and 1 bar, and all else is at 0 K. Steam and hydrogen's other gaseous compounds are counted only as solids at 0 K, so in a crystal that hydrogen reduces easily the true formation energy is higher. With the Fermi level less than 1.76 eV above the valence-band top, or less than 0.29 eV below the conduction-band bottom, its energy is below zero, so it would form until it had pushed the Fermi level back."]}, "run_times": {"this_property": ["Our DFT code, r²SCAN single point (40 atoms, 3×3×3 k-mesh): 6 s on 16 vCPUs (AMD EPYC).", "Our DFT code, HSE06 single point with band energies (40 atoms, 3×3×3 k-mesh, bands at 4 k-points): 2.9 min on 16 vCPUs (AMD EPYC).", "Our DFT code, r²SCAN single point with band energies (40 atoms, 32 k-points, bands at 4 k-points): 40 s on 4 vCPUs (Intel Xeon Platinum 8259CL).", "Our DFT code, r²SCAN DFPT Γ-point phonons, permittivity and Born charges with their ground state (40 atoms, 3×3×3 k-mesh, further k-points of its own for the field's response): 1.7 min on 16 vCPUs (AMD EPYC).", "pydefect, finite-size charge corrections, 21 runs: 2 to 5 s each on 4 vCPUs (AMD EPYC), summing to 60 s.", "Its runs, timed or not, include those on the perfect crystal, and any on an element, but not those behind its hull of competing phases."]}}